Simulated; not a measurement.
{"formula": "AgNpO4", "space_group": "P2_1/c", "property": "magnetic ground state among collinear orders", "method": {"name": "r²SCAN", "program": "dft", "known_error": "On compounds of Ce, Yb and the actinides in our tests, it told rightly whether a magnet has a net moment or is an antiferromagnet in 29 of 41, and gave moments to 30 of 43 that have no magnetic order."}, "notes": ["The values leave out spin–orbit coupling.", "Where empty 5f levels set the gap, that in r²SCAN can be far narrower than a hybrid functional's, and we haven't tested it against measurement.", "With spin–orbit coupling a gap in r²SCAN is usually too narrow, so it needn't be nearer the real one than the gap without."], "values": {"magnetic_order": "none", "kind_of_order_is_decided_in_this_method": true, "net_moment_μB_per_formula_unit": 0.0}, "structure": {"cell": {"a": 5.855, "b": 5.349, "c": 6.024, "beta": 108.16}, "sites": [["Ag", "2a", 0, 0, 0], ["Np", "2d", 0.5, 0, 0.5], ["O", "4e", 0.209, 0.1603, 0.4342], ["O", "4e", 0.3695, 0.6977, 0.7081]], "relaxed_in": "r²SCAN", "starting_structure": "a calculated one from the Alexandria database"}, "ground_state": {"method": "r²SCAN", "program": "dft", "energy_above_hull_meV_per_atom": 29}, "notes_on_the_results": {"notes": ["No lower state came from starting with parallel or opposed spins."]}}